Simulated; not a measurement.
{"formula": "BaTeS3", "space_group": "Pnma", "property": "point defect", "of": {"defect": "Sb on Te's site"}, "method": {"name": "r²SCAN+rVV10 supercell at one k-point, searched from several starting structures in PBEsol, corrected for its size, and set against HSE06's band edges", "program": "VASP 6.6.1, with our DFT code for the band edges and the permittivity, and pydefect 0.10.1 for the correction", "known_error": "Twenty donors' levels were 0.15 eV from measured ones on average, but the seven deeper than 0.1 eV were 0.4 off and the worst 1.4, and localised holes were up to 0.8 eV too deep; formation energies were 0.5 eV off for Schottky and Frenkel pairs, nearly all in halides, and a like calculation of neutral oxygen vacancies was 0.8 eV off."}, "notes": ["Charges from +1 to −1 were calculated, in a supercell of 60 atoms whose images lie 10.2 Å apart. There, at one mean-value k-point, away from Γ, VASP relaxed nine defect structures with PBEsol, and then, with r²SCAN+rVV10, the best at each charge that the defect held. A relaxation stops, often at its first step in the second functional, once it is predicted to gain under 4 meV more in the first or 8 meV in the second, and that gain is counted. One that runs out of steps may have up to 50 meV left. The size correction (after Kumagai and Oba) uses a static permittivity of 11.0 to 17.4 by axis.", "The remaining notes are on the crystal's structure and ground state.", "The gap in r²SCAN+rVV10 is typically 20 to 30% too narrow, by our tests."], "caution": "Some of these results are doubtful; see the notes after them.", "values": {"host_band_gap_eV": 2.68, "stable_charges": [1, 0, -1], "transition_levels": [{"charges": "+1/0", "above_valence_band_eV": null, "below_conduction_band_eV": null}, {"charges": "0/-1", "above_valence_band_eV": 1.0, "below_conduction_band_eV": 1.68, "kind": "hole localised at the defect"}], "formation_energy_with_fermi_level_at_valence_band_top_eV": {"+1": -0.04, "0": 0.69, "-1": 1.68}, "formation_energy_with_fermi_level_in_mid_gap_eV": 0.34, "growth_for_these_energies": {"favours_the_defect": "most", "chemical_potentials_from_elements_at_0_K_eV": {"Sb": -0.9, "Te": -0.16}, "in_equilibrium_with": ["solid BaS₃ from the Materials Project", "solid Ba₃Sb₂S₇ from the Materials Project", "solid BaSb₂S₄ from the Materials Project"]}, "unpaired_electrons": {"+1": 0, "0": 1, "-1": 0}}, "structure": {"cell": {"a": 7.435, "b": 6.912, "c": 10.981}, "sites": [["Ba", "4c", 0.245, 0.25, 0.0869], ["Te", "4c", 0.4767, 0.25, 0.7552], ["S", "4c", 0.1309, 0.25, 0.5556], ["S", "8d", 0.1232, 0.514, 0.8416]], "relaxed_in": "r²SCAN+rVV10", "starting_structure": "a calculated one from the Materials Project"}, "ground_state": {"method": "r²SCAN+rVV10", "program": "our DFT code", "energy_above_hull_meV_per_atom": 0, "magnetic_order": "none"}, "notes_on_the_results": {"notes": ["Aligned by the mean electrostatic potential, HSE06's valence-band top lies 0.33 eV below r²SCAN+rVV10's, and its conduction-band bottom 0.25 eV above r²SCAN+rVV10's, whose gap is 2.11 eV with the supercell's settings. These values leave out spin–orbit coupling, which narrows the ground state's gap by 0.03 eV. Unless it is said below, a deep level stays put while those edges move, so its depth changes by that edge's shift.", "The level (+1/0) isn't settled, since if the localised hole comes out too deep, it comes out too near the valence band. The crossing (+1/−1) doesn't depend on that, and lies 0.86 eV above the valence-band top. At the level (0/−1) the hole is localised on and around one Sb (one with 3 S neighbours). Its energy is taken from the orbital that it empties, in the distorted cell with that orbital filled, since r²SCAN would spread it out, and moves with the valence-band top from r²SCAN to HSE06. In our tests holes that spread this far over their neighbours came out 0.2 to 0.3 eV too deep in a cell of the usual size.", "At a charge of −1, it has 3 S at 2.44 Å, where Te had 3 S at 2.38 Å. At a charge of +1, it has 4 S at 2.33 to 2.43 Å, where Te had 3 S at 2.38 Å, and lies 0.4 Å off the site, and one S atom has moved 0.9 Å towards the defect's site. At a charge of 0 the defect has the localised hole. 31% of its orbital is on one Sb, with 40% in all on three S nearby. The Sb's 3 bonds to S, of 2.44 Å, shorten by 0.06 Å.", "The following capture's numbers are only for information, and aren't settled, since the carrier is loosely trapped, and in GaN such a one's emission came out 0.8 eV too low. At a charge of 0 the defect can capture an electron from the conduction-band bottom, which frees 1.68 eV. The atoms then move, by 3.8 amu^½ Å in mass-weighted distance, and give 0.46 eV to phonons, so the emission peaks at 1.23 eV. Of that relaxation, 0.15 eV is the correction for the cell's size, mostly for the ions' polarisation beyond it. The motion and its forces are only those within the cell. By the forces that set off that motion, the phonons' mean energy is 30 meV, and so the Huang–Rhys factor is 15. That makes the band 0.28 eV wide at half its height in the cold, and 0.38 eV at 300 K. The two states' parabolas cross 0.82 eV up, which is the classical barrier to capture without light. Any error in HSE06's gap passes into these energies.", "Whether the perfect crystal traps a hole as deeply isn't known.", "These numbers aren't settled, and are only for information. Counted from the valence-band top, the runs put the level (+1/0) at 0.72 eV.", "With the Fermi level less than 0.04 eV above the valence-band top, or less than 1.00 eV below the conduction-band bottom, its energy is below zero, so it would form until it had pushed the Fermi level back.", "The charge 0 is stable by only 0.14 eV, which is within this method's error, so it may not be stable at all. Only the nearest neighbours are listed, so longer bonds may be left out. HSE06 often makes so wide a gap too narrow, by a few tenths of an eV or, in the widest, by over 2 eV, so levels may lie further from one edge or both than is given, and one just inside the true gap may be missed. The edges' error also passes into the formation energies of charged states, and of those with a shallow or localised carrier."]}, "run_times": {"this_property": ["Our DFT code, r²SCAN single point, 2 runs (20 atoms): 11 s (24 k-points) and 19 s (72 k-points) on 4 vCPUs (AMD EPYC).", "Our DFT code, r²SCAN single point with band energies, 2 runs (20 atoms, 24 k-points): 7 s (bands at 16 k-points) and 10 s (bands at 44 k-points) on 16 vCPUs (AMD EPYC).", "Our DFT code, r²SCAN single point with band energies (20 atoms, 24 k-points, bands at 14 k-points): 16 s on 4 vCPUs (AMD EPYC).", "Our DFT code, HSE06 single point with band energies (20 atoms, 24 k-points, bands at 3 k-points): 2.4 min on 32 vCPUs (AMD EPYC).", "Our DFT code, r²SCAN single point with band energies (20 atoms, 54 k-points, bands at 4 k-points): 27 s on 4 vCPUs (AMD EPYC).", "Our DFT code, r²SCAN DFPT Γ-point phonons, permittivity and Born charges with their ground state (20 atoms, 36 k-points, 75-point k-mesh for the density and further k-points of its own for the field's response): 2.1 min on 16 vCPUs (AMD EPYC).", "Our DFT code, r²SCAN DFPT Γ-point phonons with their ground state (20 atoms, 96 k-points): 2.2 min on 16 vCPUs (AMD EPYC).", "pydefect, finite-size charge corrections, 14 runs: 2 to 4 s each on 4 vCPUs (Intel Xeon), summing to 33 s.", "Its runs, timed or not, include those on the perfect crystal, and any on an element, but not those behind its hull of competing phases."]}}